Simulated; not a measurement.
{"formula": "CaSe", "space_group": "Fm-3m", "property": "an insulator's quasiparticle gap, as photoemission measures it", "method": {"name": "G₀W₀, starting from the crystal as relaxed in r²SCAN+rVV10", "program": "dft", "settings": {"start": "r²SCAN"}, "as_run": ["G₀W₀ from r²SCAN, by the DFT code, on the structure that r²SCAN+rVV10 relaxed in the DFT code, with the screening's full dependence on frequency and without spin–orbit coupling or phonons."], "by_quantity": ["band gap, least direct gap: G₀W₀ from r²SCAN"], "in_general": "One step of many-body perturbation theory corrects a starting functional's band edges for screened exchange and correlation. Excitons, phonons and spin–orbit coupling, which usually lower absorption edges, are left out. Started from r²SCAN it averaged 0.1 eV above 24 simple solids' measured gaps, and started from HSE06 0.3, scattering by 0.2. From r²SCAN, shallow filled d levels left gaps too narrow, by 1.4 eV in CuCl and 0.5 in ZnO, probably partly because our basis is incomplete. The DFT code calculates the quasiparticle levels. Our own scripts extrapolate them in plane waves and k-points, interpolate the corrections onto the crystal's denser bands, and for heavy atoms may estimate spin–orbit coupling from its effect in r²SCAN."}, "notes": ["G₀W₀ from r²SCAN, by the DFT code, on the structure that r²SCAN+rVV10 relaxed in the DFT code, with the screening's full dependence on frequency and without spin–orbit coupling or phonons."], "structure": {"cell": {"a": 5.909}, "sites": [["Ca", "4a", 0, 0, 0], ["Se", "4b", 0.5, 0.5, 0.5]], "relaxed_in": "r²SCAN+rVV10", "starting_structure": "a measured one from the Crystallography Open Database"}, "values": {"band_gap_by_G₀W₀_from_r²SCAN_in_eV": 4.0, "least_direct_gap_by_G₀W₀_from_r²SCAN_in_eV": 5.03, "excess_of_the_least_direct_gap_over_the_band_gap_by_G₀W₀_from_r²SCAN_in_eV": 1.02}, "notes_on_the_results": {"notes": ["Band gap by G₀W₀: 4.00 eV, indirect, from Γ to X. The least direct gap is 5.03 eV, at X.", "In r²SCAN without rVV10, G₀W₀'s two edge states lie 2.49 eV apart. With bare exact exchange in place of r²SCAN's exchange and correlation they would lie 9.3 eV apart, so screening takes back 5.3 eV. The quasiparticles' weights Z are 0.79 at the top and 0.81 at the bottom.", "Convergence: 128 k-points, with the screening and the empty bands cut off at 100 eV, give an unconverged 3.80 eV. Extrapolating the mesh, from 64 and 128 points, changes that by +0.03 eV. Extrapolating the basis, by runs with harder PAW files and cutoffs of up to 600 eV on a coarser mesh, changes it by +0.18 eV. The numerical error is about ±0.06 eV, mostly from the basis.", "Spin–orbit coupling narrows r²SCAN's gap by 0.13 eV, and with its effect on each edge G₀W₀ would give about 3.87 eV."], "on_the_method": {"caveats": ["The numerical error is about ±0.06 eV, mostly from the basis."], "uncertainty_of_the_calculation": {"band gap": "0.06 eV"}}}, "run_times": {"this_calculation": ["G₀W₀@r²SCAN quasiparticle energies with their ground state, 6 runs (2 atoms): from 2 s (2×2×2 k-mesh, 130 bands, 100 eV screening cutoff) to 3.7 min (2×2×2 k-mesh, 1,734 bands, 600 eV screening cutoff) on 4 vCPUs (Intel Xeon), summing to 5.7 min.", "r²SCAN single point, 2 runs (2 atoms): 1 s (6×6×6 k-mesh) and 1 s (9×9×9 k-mesh) on 4 vCPUs (Intel Xeon 6975P-C).", "r²SCAN single point with band energies, 2 runs (2 atoms, 6×6×6 k-mesh): 1 s (bands at 46 k-points) and 1 s (bands at 6 k-points) on 4 vCPUs.", "r²SCAN+SOC single point with band energies (2 atoms, 6×6×6 k-mesh, with a search for the band edges over many further k-points): 8 s on 4 vCPUs (Intel Xeon).", "Together these used 24 vCPU-minutes."]}}